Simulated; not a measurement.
{"formula": "Sr3InRhO6", "space_group": "R-3c", "property": "point defect", "of": {"defect": "Fe on Rh's site"}, "method": {"name": "HSE06 supercell at one k-point, with the atoms held where r²SCAN left them after a search in PBEsol, and corrected for its size", "program": "VASP 6.6.1, with our DFT code for the band gap and the permittivities, and pydefect 0.10.1 for the correction", "known_error": "Twelve levels of V to Ni in five semiconductors, none an oxide or halide, lay 0.2 eV too near the valence band on average and up to 0.75."}, "notes": ["VASP then ran HSE06 on four of the defect's structures and on the perfect cell, with the atoms held. Those are the states that were stable in r²SCAN or might become so, with any other spin that lay lowest in PBEsol but that neither of the two could hold, and the hybrid hasn't tested any other charge. The valence-band top is the perfect cell's highest level, moved by r²SCAN's step from its k-point to the true top, and the gap of 3.3 eV is HSE06's by our DFT code.", "Where Fe has a partly filled d or f shell, its levels are less sure, since its structures and spins come from semilocal functionals, and a hybrid too can misplace such a shell.", "Only the nearest neighbours are listed, so longer bonds may be left out.", "The remaining notes are on the crystal's structure and ground state.", "The gap of an oxide of Zn, Cd, In or tetravalent Sn in r²SCAN is often half the real one."], "values": {"host_band_gap_eV": 3.32, "stable_charges": [1, 0, -1], "transition_levels": [{"charges": "+1/0", "above_valence_band_eV": 0.05, "below_conduction_band_eV": 3.26}, {"charges": "0/-1", "above_valence_band_eV": 2.44, "below_conduction_band_eV": 0.88}]}, "structure": {"cell": {"a": 9.631, "c": 11.425}, "sites": [["Sr", "18e", 0.3694, 0, 0.25], ["In", "6a", 0, 0, 0.25], ["Rh", "6b", 0, 0, 0], ["O", "36f", 0.0206, 0.1748, 0.385]], "relaxed_in": "r²SCAN", "starting_structure": "a calculated one from the Materials Project"}, "ground_state": {"method": "r²SCAN", "program": "our DFT code", "energy_above_hull_meV_per_atom": 0, "magnetic_order": "none"}, "notes_on_the_results": {"notes": ["Charges from +1 to −3 were calculated, in a supercell of 66 atoms whose images lie 9.6 Å apart. There, at one mean-value k-point, away from Γ, VASP relaxed about 24 defect structures with PBEsol, and then, with r²SCAN, the best at each charge that the defect held. A relaxation stops, often at its first step in the second functional, once it is predicted to gain under 4 meV more in the first or 8 meV in the second, and that gain is counted. One that runs out of steps may have up to 50 meV left. The size correction (after Kumagai and Oba) uses a static permittivity of 12.1 to 13.8 by axis.", "As the Fermi level rises through the gap, the defect's charge goes from +1 to 0, then −1. (+1/0) lies 0.05 eV above the valence-band top and 3.26 eV below the conduction-band bottom. (0/−1) lies 2.44 eV above the valence-band top and 0.88 eV below the conduction-band bottom.", "Counting from the valence-band top, the study from r²SCAN's energies, in the same gap, has (+1/0) at 0.87 eV; (0/−1) at 2.72 eV.", "At a charge of −1, with four unpaired electrons and 92% of the atoms' spin on one Fe, it has 6 O at 2.11 to 2.14 Å, where Rh had 6 O at 2.06 Å. At a charge of 0, with five unpaired electrons and 86% of the atoms' spin on one Fe, it has 6 O at 2.05 Å, where Rh had 6 O at 2.06 Å. At a charge of +1, with two unpaired electrons and 94% of the atoms' spin on one Fe, it has 6 O at 1.93 Å, where Rh had 6 O at 2.06 Å.", "The level (+1/0) lies so near the valence-band top that the charge +1 may not be stable. In the study in r²SCAN, the last electron at a charge of −1 is bound hardly more deeply, if at all, than one that traps itself in the perfect crystal, which gains 0.55 eV with its self-interaction avoided. So it may belong or pass to the host, and that charge may not be stable. In such a compound of Rh, HSE06's gap may be too wide as well as too narrow, and the levels' depths err with it.", "The highest spin of this Fe was run too, and in HSE06 it lies higher than the state that is given, by 0.14 eV at +1. Another functional may put it lower."]}, "run_times": {"this_property": ["Our DFT code, r²SCAN single point (22 atoms, 32 k-points): 10 s on 4 vCPUs (AMD EPYC).", "Our DFT code, HSE06 single point (22 atoms, 32 k-points): 38 s on 16 vCPUs (AMD EPYC).", "Our DFT code, r²SCAN single point with band energies (22 atoms, 54 k-points, bands at 4 k-points): 15 s on 4 vCPUs (AMD EPYC).", "Our DFT code, r²SCAN DFPT Γ-point phonons, permittivity and Born charges with their ground state (22 atoms, 54 k-points, further k-points of its own for the field's response): 60 s on 16 vCPUs (AMD EPYC).", "pydefect, finite-size charge corrections, 28 runs: 2 to 3 s each on 4 vCPUs (AMD EPYC), summing to 68 s.", "Its runs, timed or not, include those on the perfect crystal, and the semilocal search for the defect's structures."]}}